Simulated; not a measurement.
{"formula": "HfZr3C2", "space_group": "P-3m1", "property": "orbital make-up of the electronic states", "method": {"name": "r²SCAN, with Löwdin's projections of the states", "program": "our DFT code", "known_error": "In our tests on 61 crystals, our DFT code and VASP agreed within 0.05 eV on a centre and 1 point on a share nine times in ten, but another choice of orbitals often changes a share by 10 to 60% of itself, and typically moves a centre by 0.1 eV, or by 0.3 for an early metal's d and 0.7 for a metal's p."}, "notes": ["Our DFT code projects the states on free atoms' orbitals, made orthogonal by Löwdin's method, and our own script averages over energy, so counts and shares are approximate.", "A shell's centre is the mean energy of the middle 80% of its filled states, over all its element's atoms, and its marks are the means around their 10% and 90% points. Its count includes its share of the bonds, so a formally empty shell has one too.", "Energies are from the Fermi level, and states are counted down to −17 eV. A shell may have gaps between its marks, so its centre is a mean and needn't be a level. Weight in a distant band can pull a mark far out, and the centre too.", "Densities of states are of both spins, and are converged to about 5%, except beside narrow peaks and in dips. Those at the Fermi level are averaged over about 0.1 eV, so beside a steep edge they take in its tail.", "The rest of the states lies in shells that aren't named, such as most elements' outer s, or in no orbital, as between the atoms. Most metals' empty p shells aren't projected on, so their neighbours' counts and shares take in part of that weight.", "These states are calculated without spin–orbit coupling, which would split Hf 5d."], "caution": "The crystal's structure or ground state is in some doubt; see the notes after the results.", "values": {"filled_shells": {"Hf 5d": {"electrons_per_atom": 2.8, "centre_eV": -2.31, "lower_mark_eV": null, "upper_mark_eV": -0.5}, "Zr 4d": {"electrons_per_atom": 2.9, "centre_eV": -2.25, "lower_mark_eV": null, "upper_mark_eV": -0.5}, "C 2p": {"electrons_per_atom": 3.3, "centre_eV": -3.36, "lower_mark_eV": -4.7, "upper_mark_eV": -2.1}}, "states_at_the_fermi_level_per_eV_per_atom": 0.55, "mean_states_per_eV_per_atom_in_ranges_from_the_fermi_level": {"−1.5 to 0 eV": 0.68, "−0.3 to 0 eV": 0.43, "0 to 0.3 eV": 0.95, "0 to 1.5 eV": 0.53}, "shares_at_the_fermi_level_percent": {"Zr 4d": 65, "Hf 5d": 18, "C 2p": 6, "the rest": 11}, "states_at_the_fermi_level_per_eV_per_atom_of_its_element": {"Hf 5d": 0.6, "Zr 4d": 0.71, "C 2p": 0.1}}, "structure": {"cell": {"a": 6.62, "c": 5.421}, "sites": [["Hf", "2d", "1/3", "2/3", 0.2266], ["Zr", "6i", 0.1665, 0.8335, 0.7638], ["C", "1a", 0, 0, 0], ["C", "3e", 0.5, 0, 0]], "relaxed_in": "r²SCAN", "starting_structure": "a calculated one from the Alexandria database"}, "ground_state": {"method": "r²SCAN", "program": "our DFT code", "energy_above_hull_meV_per_atom": 53, "magnetic_order": "antiferromagnetic"}, "notes_on_the_results": {"notes": ["Part of Hf 5d lies far down, among the s bands, which pull its lower mark down to −7.1 eV, so that isn't given as a value.", "Part of Zr 4d lies far down, among the s bands, which pull its lower mark down to −6.6 eV, so that isn't given as a value.", "Within 1.5 eV of the Fermi level the density of states, per eV and atom and averaged over about 0.1 eV, is highest (1.21) at +0.30 eV. It stays above half of that from +0.03 to +0.53 eV. Within 1.5 eV of the Fermi level it is lowest (0.21) at +0.95 eV.", "The remaining notes are on the crystal's structure and ground state.", "Only some starts reach its moments, and DFT often gives such a metal moments that the real one lacks, so this one's may not be real."]}, "run_times": {"this_property": ["Our DFT code, r²SCAN single point with density of states, 2 runs (12 atoms, 252 k-points, 12×12×12 k-mesh for the density of states, spin-polarised): 84 s to 2.0 min each on 16 vCPUs (AMD EPYC)."]}}